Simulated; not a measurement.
{"formula": "Rb4LaNp3S8", "space_group": "R-3m", "property": "magnetic ordering temperature, exchange couplings and magnons", "method": {"name": "r²SCAN+rVV10 fit to collinear orders' energies, with a classical Monte Carlo", "program": "The DFT code and UppASD 6.0.2", "known_error": "Our tests had too few crystals with such spins to give its error."}, "notes": ["These values belong to the calculated collinear order, which may well not be the real one, and another order would have others.", "The couplings are from the energies of collinear orders, with the relaxed crystal held. 11 runs were made, in cells of up to 32 atoms. The k-meshes have 24 to 50 points.", "The Curie–Weiss temperature is much rougher than an ordering temperature, and can have the wrong sign where couplings compete.", "With the same couplings, quantum spins S would have mean-field and Curie–Weiss temperatures (S + 1)/S times as large as these classical ones.", "The remaining notes are on the crystal's structure and ground state.", "A partly filled 5f shell has several states in r²SCAN, and a calculation can end in one that is up to 0.1 eV per atom above the lowest, with another gap and another ranking of the magnetic orders.", "The ground state's moments on neptunium are the spins alone, without the orbital moments that spin–orbit coupling brings. The real moments on neptunium, and their order, may be quite different, or they may vanish.", "r²SCAN puts the filled 5f levels of neptunium too high and the empty ones too low, so the real gap may be much wider than r²SCAN's.", "The ground state's two gaps alone don't show whether spin–orbit coupling has inverted the bands.", "With spin–orbit coupling a gap in r²SCAN+rVV10 is usually too narrow, unless the bands are inverted, so it needn't be nearer the real one than the gap without.", "r²SCAN+rVV10 can choose the wrong magnetic order, or give one to a crystal that really has none."], "caution": "Some of these results are doubtful; see the notes after them.", "values": {"curie_temperature_K": null}, "structure": {"cell": {"a": 8.409, "c": 22.784}, "sites": [["Rb", "3a", 0, 0, 0], ["Rb", "9e", 0.5, 0, 0], ["La", "3b", 0, 0, 0.5], ["Np", "9d", 0.5, 0, 0.5], ["S", "6c", 0, 0, 0.2317], ["S", "18h", 0.1639, 0.8361, 0.1005]], "relaxed_in": "r²SCAN+rVV10", "starting_structure": "a calculated one from the Alexandria database"}, "ground_state": {"method": "r²SCAN+rVV10", "program": "dft", "energy_above_hull_meV_per_atom": 0, "magnetic_order": "ferromagnetic", "kind_of_order_is_decided_in_this_method": false}, "notes_on_the_results": {"notes": ["The fit is too poor for any of the figures below to be given as a value. Such a misfit comes from couplings of more than two spins, from orbitals that are filled differently in different orders, or from longer couplings than could be fitted.", "They are fitted to E = −Σ J e·e over pairs of unit vectors, so a positive J favours parallel spins. There are 5 couplings, out to 8.4 Å, which take in those of longer bonds. Of the couplings, 4 are too small to tell from none, and taken as none. The fit misses the energies by 1.9 meV per spin, where those energies span 13 meV per spin. The spins are Np 4.0 μB, by the orders' net moments. Spin–orbit coupling is left out, and the functional describes the f moments of Np badly, so what follows may be far from the truth.", "The chief couplings in meV, each with the first atom's number of such neighbours: Np–Np +3.22 (4 at 4.20 Å).", "All of one atom's couplings add up to: Np +12.9 meV.", "In the model this order is stable against every small turn, so no spiral, canting or other order lies lower.", "In a classical Monte Carlo (UppASD) it orders at 19 K, against 50 K in mean field. In one direction its order has next to no stiffness, since its layers or chains are hardly coupled or since couplings cancel, and a lone layer or chain of such spins never quite orders. So the Monte Carlo's figure is only an estimate: the temperature at which the order spreads across the finite sample that was simulated, or across one of its layers. Whether and where the real crystal orders would depend on its anisotropy and on quantum fluctuations, which are left out. The Curie–Weiss temperature is +50 K for these classical spins.", "Magnons, by UppASD's linear spin-wave theory without anisotropy: their band is 9.6 meV wide, and some spins twist almost freely, at least in one direction, so no stiffness is given for the long waves.", "The remaining notes are on the crystal's structure and ground state.", "The magnetic order is undecided, since the lowest states are too close to rank with confidence.", "The gap depends on the order: in r²SCAN+rVV10 and on the same k-points, another state, with opposed spins and no net moment, has a gap that is 0.14 eV wider."]}, "run_times": {"this_property": ["r²SCAN+rVV10 single point, 11 runs (spin-polarised): from 71 s (16 atoms, 50 k-points) to 49 min (32 atoms, 24 k-points) on 16 vCPUs, summing to 2.9 h.", "UppASD, classical Heisenberg Monte Carlo temperature scan with the model's ground state and spin waves (3 spins and 6 couplings per cell, supercells of some thousands of spins): 29 s on 16 vCPUs (AMD EPYC).", "Together these used 46 vCPU-hours."]}}